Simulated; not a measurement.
{"formula": "NaTlPdF6", "space_group": "P4_2nm", "property": "effective masses", "method": {"name": "r²SCAN without spin–orbit coupling or phonons, as the bare bands' conductivity masses, averaged over each edge's carriers at 300 K", "program": "The DFT code and BoltzTraP2 26.3.1", "known_error": "We have no test on magnets or on bands as narrow as its holes', whose masses depend strongly on the functional, and whose real carriers often hop as small polarons."}, "notes": ["A carrier's mass is the harmonic mean over directions.", "The distance to the next band is the least at one k-point, among the states within 0.1 eV of the edge.", "The masses are averaged over magnetic domains.", "Spin–orbit coupling on its heavy atoms can change the masses markedly.", "The moments are held in their order, which a real crystal may have lost at 300 K. Another order, even of nearly the same energy, can halve or double a heavy mass.", "Values are capped at 50 mₑ. A heavier mass is only rough, and the interpolation's noise can make it far too light.", "The remaining notes are on the crystal's structure and ground state.", "r²SCAN can choose the wrong magnetic order, or give one to a crystal that really has none."], "caution": "Some of these results are doubtful; see the notes after them.", "values": {"electron_mass_mₑ": 0.8, "electron_masses_by_direction_mₑ": {"in the ab plane": 0.83, "along c": 0.74}, "electron_density_of_states_mass_mₑ": 0.75, "effective_density_of_conduction_states_at_300_K_per_cm3": 1.6e+19, "distance_to_the_next_conduction_band_of_its_spin_eV": 0.27, "hole_mass_mₑ": 16, "hole_masses_by_direction_mₑ": {"in the ab plane": 11, "along c": "over 50"}, "hole_density_of_states_mass_mₑ": 14, "effective_density_of_valence_states_at_300_K_per_cm3": 1.3e+21, "distance_to_the_next_valence_band_of_its_spin_eV": 0.0}, "structure": {"cell": {"a": 5.066, "c": 10.329}, "sites": [["Na", "2a", 0, 0, 0], ["Tl", "2a", 0, 0, 0.3332], ["Pd", "2a", 0, 0, 0.6669], ["F", "4c", 0.1877, 0.1877, 0.5004], ["F", "4c", 0.1964, 0.1964, 0.8279], ["F", "4c", 0.198, 0.198, 0.1727]], "relaxed_in": "r²SCAN", "starting_structure": "a calculated one from the Alexandria database"}, "ground_state": {"method": "r²SCAN", "program": "dft", "energy_above_hull_meV_per_atom": 19, "magnetic_order": "antiferromagnetic"}, "notes_on_the_results": {"notes": ["Holes: 11.4 mₑ in the ab plane and 73 along c, with a harmonic mean of 15.8. Their density-of-states mass, with all bands and valleys, is 13.7 mₑ. At the edge's own wavevector, the next band of its spin lies 0.05 eV lower. Among the states within 0.1 eV of the edge, that vertical distance falls to zero.", "The gap of these bands, 1.85 eV, is well under HSE06's, 3.27, so their edges may be other states than the real ones, or have other shapes.", "The magnetic cell is twice as large as the crystal's primitive cell. That folds the bands, so the next band can be the same one, brought from another wavevector.", "The remaining notes are on the crystal's structure and ground state.", "Without a U, the gap in r²SCAN of a compound with moments on an open d shell can be several times too narrow."]}, "run_times": {"this_property": ["r²SCAN single point with band energies, 8 runs (36 atoms, 72 k-points, spin-polarised): from 54 s (bands at 1 k-point) to 6.1 min (bands at 160 k-points) on 16 vCPUs (Intel Xeon), summing to 31 min.", "BoltzTraP2, band interpolation and Boltzmann transport (36 atoms, 24 bands, 364 irreducible k-points): 8 s on 4 vCPUs (Intel Xeon).", "Together these used 8.4 vCPU-hours."]}}